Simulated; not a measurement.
{"formula": "GdNiAl4", "space_group": "Cmcm", "property": "electric field gradients and quadrupole couplings", "method": {"name": "r²SCAN", "program": "our DFT code", "known_error": "In our tests on 74 crystals, none a known magnet or with a U, 83 quadrupole couplings lay typically 10% from the measured ones, but small ones can be far off, and in four salts with nearly degenerate d orbitals Fe's Mössbauer splittings were mostly 1.6 to 3 times too large."}, "notes": ["The gradients are for atoms at rest. Vzz is the tensor's principal value of largest size. A coupling is the size of eQVzz/h, for the isotope's tabulated quadrupole moment Q (Stone, IAEA, INDC(NDS)-0833, 2021). A site's number counts its element's sites in the structure's order.", "Spin–orbit coupling is left out, which can move the gradients at and beside Gd. In our tests it moved some heavy elements' by next to nothing, and Bi's in Bi₂Se₃ by over half.", "The gradient at Ni is less sure than the known error says. In our repeats of gradients over 0.3 × 10²¹ V/m² that passed our other checks, our DFT code's and VASP's sizes differed by over a quarter at 17 of 48 sites of Ni and 12 of 44 of Ir, against 4% of all others.", "The gradient at Gd is less sure than the known error says: in our tests on three metals, Gd's was 0.4 to 1.6 times the measured one.", "The gradients are those of the magnetic state, whose order, uneven filling of the orbitals or slight distortion can give a site a gradient or an asymmetry that the structure's symmetry forbids. Where it makes a site's atoms differ, the largest is given. An NQR line leaves out the hyperfine field of that order, which would split it.", "The remaining notes are on the crystal's structure and ground state.", "r²SCAN can choose the wrong magnetic order in a metal."], "caution": "Some of these results are doubtful; see the notes after them.", "structure": {"cell": {"a": 4.06, "b": 15.464, "c": 6.569}, "sites": [["Gd", "4c", 0, 0.3837, 0.25], ["Ni", "4c", 0, 0.7259, 0.25], ["Al", "4a", 0, 0, 0], ["Al", "4c", 0, 0.5779, 0.25], ["Al", "8f", 0, 0.1903, 0.053]], "relaxed_in": "r²SCAN", "starting_structure": "a calculated one from the Materials Project"}, "values": {"sites": {"Gd": {"Vzz_1e21_V_per_m2": 10.1, "asymmetry": 0.23, "isotope": "155Gd", "quadrupole_coupling_size_MHz": 310, "highest_NQR_line_MHz": 156}, "Ni": {"Vzz_1e21_V_per_m2": -1.75, "asymmetry": 0.95, "isotope": "61Ni", "quadrupole_coupling_size_MHz": 6.86, "highest_NQR_line_MHz": 3.91}, "Al1": {"Vzz_1e21_V_per_m2": 1.55, "asymmetry": 0.82, "Vzz_axis": "at 47° to its shortest bond (to Al)", "isotope": "27Al", "quadrupole_coupling_size_MHz": 5.51, "highest_NQR_line_MHz": 1.5}, "Al2": {"Vzz_1e21_V_per_m2": -3.54, "asymmetry": 0.14, "Vzz_axis": "along b (towards a neighbouring Ni)", "isotope": "27Al", "quadrupole_coupling_size_MHz": 12.6, "highest_NQR_line_MHz": 3.75}, "Al3": {"Vzz_1e21_V_per_m2": 2.17, "asymmetry": 0.72, "Vzz_axis": "along b", "isotope": "27Al", "quadrupole_coupling_size_MHz": 7.7, "highest_NQR_line_MHz": 2.13}}}, "ground_state": {"method": "r²SCAN", "program": "our DFT code", "energy_above_hull_meV_per_atom": 0, "magnetic_order": "antiferromagnetic"}, "notes_on_the_results": {"notes": ["By Löwdin's projections, Al1's p orbital along the axis of Vzz holds 0.64 electrons, and the two across it 0.75 each on average; Al2's p orbital along the axis of Vzz holds 0.83 electrons, and the two across it 0.66 each on average; Al3's p orbital along the axis of Vzz holds 0.70 electrons, and the two across it 0.80 each on average. These counts move charge from anions to cations, so they compare only between sites with like neighbours, and to about 0.03 electron. In our tests an imbalance of under 0.2 electron followed the gradient poorly.", "At Gd and Ni, a coarser mesh of k-points may change the gradient by up to a quarter, or by 0.04 × 10²¹ V/m² where it is small.", "Where the asymmetry is near 1, Vzz's sign and axis say little."]}, "run_times": {"this_property": ["Our DFT code, r²SCAN single point with electric field gradients, 2 runs (24 atoms, spin-polarised): 42 s (240 k-points) and 48 s (462 k-points) on 16 vCPUs (AMD EPYC).", "Our DFT code, r²SCAN single point (24 atoms, 240 k-points, spin-polarised): 55 s on 16 vCPUs (AMD EPYC).", "Together these used 39 vCPU-minutes."]}}